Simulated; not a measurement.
{"formula": "CuSi2P3", "space_group": "Cc", "property": "point defect", "of": {"defect": "Tb on Cu's site"}, "method": {"name": "r²SCAN supercell at one k-point, searched from several starting structures in PBEsol, corrected for its size, and set against HSE06's band edges, with the 4f electrons of Tb held in the core, as many as Tb³⁺ has", "program": "VASP 6.6.1, with our DFT code for the band edges and the permittivity, and pydefect 0.10.1 for the correction", "known_error": "This sort of defect wasn't checked systematically, but donors' levels deeper than 0.1 eV were 0.4 eV from measured ones on average, and anion vacancies' 0.6 eV; any level at which the 4f shell of Tb gains or loses an electron is missing, and so is any charge that needs one; formation energies were 0.5 eV off for Schottky and Frenkel pairs, nearly all in halides, and a like calculation of neutral oxygen vacancies was 0.8 eV off."}, "caution": "Some of these results are doubtful; see the notes after them.", "structure": {"cell": {"a": 6.383, "b": 11.104, "c": 6.389, "beta": 109.06}, "sites": [["Cu", "4a", 0, 0.0859, 0], ["Si", "4a", 0.0054, 0.249, 0.497], ["Si", "4a", 0.4834, 0.0824, 0.4958], ["P", "4a", 0.1176, 0.0832, 0.3729], ["P", "4a", 0.1245, 0.2526, 0.8769], ["P", "4a", 0.1267, 0.4183, 0.374]], "relaxed_in": "r²SCAN", "starting_structure": "a calculated one from the Alexandria database"}, "values": {"host_band_gap_eV": 0.98, "stable_charges": [2, 1, 0], "further_charges_may_be_stable": true, "transition_levels": [{"charges": "+2/+1", "above_valence_band_eV": 0.69, "below_conduction_band_eV": 0.29}, {"charges": "+1/0", "above_valence_band_eV": 0.94, "below_conduction_band_eV": 0.04, "kind": "probably a shallow donor"}], "formation_energy_with_fermi_level_at_valence_band_top_eV": {"+2": 2.5, "+1": 3.19, "0": 4.12}, "formation_energy_with_fermi_level_in_mid_gap_eV": 3.48, "growth_for_these_energies": {"favours_the_defect": "most", "chemical_potentials_from_elements_at_0_K_eV": {"Tb": -3.38, "Cu": -0.56}, "in_equilibrium_with": ["solid SiP from the Materials Project", "solid TbP from the Materials Project"]}, "unpaired_electrons_outside_4f_shells": {"+2": 0, "+1": 1, "0": null}}, "ground_state": {"method": "r²SCAN", "program": "our DFT code", "energy_above_hull_meV_per_atom": 0, "magnetic_order": "none"}, "notes_on_the_results": {"notes": ["Charges from +2 to 0 were calculated, in a supercell of 48 atoms whose images lie 9.8 Å apart. There, at one mean-value k-point, away from Γ, VASP relaxed twelve defect structures with PBEsol, and then, with r²SCAN, the best at each charge that the defect held. A relaxation stops, often at its first step in the second functional, once it is predicted to gain under 4 meV more in the first or 8 meV in the second, and that gain is counted. One that runs out of steps may have up to 50 meV left. The size correction (after Kumagai and Oba) uses a static permittivity of 12.4 to 13.1 by axis, from our DFT code's perturbation theory with r²SCAN. That functional gives this crystal a direct gap of only 0.52 eV, so the permittivity is a rough one, from a coarse k-mesh that avoids the points of high symmetry.", "Aligned by the mean electrostatic potential, HSE06's valence-band top lies 0.39 eV below r²SCAN's, and its conduction-band bottom 0.06 eV above r²SCAN's, whose gap is 0.52 eV with the supercell's settings. Unless it is said below, a deep level stays put while those edges move, so its depth changes by that edge's shift.", "At a charge of +1 and 0 the electron has a wide orbital made of the band's own states, so that electron's energy is counted from the conduction-band bottom, and moves with it from r²SCAN to HSE06.", "At a charge of +2, it has 4 P at 2.57 to 2.95 Å and 1 Cu at 3.03 Å, where Cu had 4 P at 2.26 Å, and lies 0.9 Å off the site. At a charge of +1, with one unpaired electron and 56% of the atoms' spin on six Si, one Tb and one P, it has 4 P at 2.57 to 2.97 Å and 1 Cu at 3.03 Å, where Cu had 4 P at 2.26 Å, and lies 0.9 Å off the site. At a charge of 0, it has 4 P at 2.58 to 2.94 Å, 1 Cu at 3.08 Å and 1 Si at 3.14 Å, where Cu had 4 P at 2.26 Å, and lies 0.9 Å off the site, and one P atom has moved 0.7 Å away from the defect's site.", "The following capture's numbers are only for information, and aren't settled, since a carrier has a wide orbital, which so small a cell confines. At a charge of +1 the defect can capture a hole from the valence-band top, which frees 0.69 eV. The atoms then move, by 1.4 amu^½ Å in mass-weighted distance, and give 0.11 eV to phonons, so the emission peaks at 0.58 eV. Of that relaxation, 0.03 eV is the correction for the cell's size, mostly for the ions' polarisation beyond it. The motion and its forces are only those within the cell. They relax too little within the cell for the phonons' energy to be told from noise, but by a classical estimate the band is 0.17 eV wide at half its height at 300 K. As it came, that energy is 43 meV, for a Huang–Rhys factor of 2.5, which is only for information. The two states' parabolas cross 0.79 eV up, which is the classical barrier to capture without light. Any error in HSE06's gap passes into these energies.", "The spin isn't settled, since with two unpaired electrons the charge of 0 lies only about 0.09 eV higher than with none. The 4f electrons of Tb are held in the core, so any band edge, level or trapping that they would bring is left out. No run was made at a negative charge, since the search stops where PBEsol shows no level of the defect's own for more electrons, so such a state isn't ruled out.", "The supercell's shape and volume were held, and the strain around this Tb reaches its images, so the formation energies may be too high or too low.", "The level (+1/0) is probably shallow, since nearly all of its depth is the correction for the cell's size. Each charge's spin was chosen at a k-point that splits degenerate levels, and in PBEsol unless another came close there, so a higher one may be the true one. Only the nearest neighbours are listed, so longer bonds may be left out.", "The remaining notes are on the crystal's structure and ground state.", "At its size, the gap in r²SCAN is typically 20 to 40% too narrow, by our tests, and can be under half the real one."]}, "run_times": {"this_property": ["Our DFT code, r²SCAN single point (12 atoms, 36 k-points): 8 s on 4 vCPUs (AMD EPYC).", "Our DFT code, HSE06 single point with band energies (12 atoms, 80 k-points, bands at 4 k-points): 1.9 min on 16 vCPUs (AMD EPYC).", "Our DFT code, r²SCAN single point with band energies (12 atoms, 100 k-points, bands at 4 k-points): 13 s on 4 vCPUs (AMD EPYC).", "Our DFT code, r²SCAN DFPT permittivity and Born charges with their ground state (12 atoms, 36 k-points): 66 s on 16 vCPUs (AMD EPYC).", "Our DFT code, r²SCAN DFPT Γ-point phonons with their ground state (12 atoms, 36 k-points): 7.7 min on 16 vCPUs (AMD EPYC).", "pydefect, finite-size charge corrections, 10 runs: 2 to 3 s each on 4 vCPUs (AMD EPYC), summing to 24 s.", "Its runs, timed or not, include those on the perfect crystal, and any on an element, but not those behind its hull of competing phases."]}}